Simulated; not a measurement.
{"material": "amorphous SiO₂/largely crystalline HfO₂ with an oxide layer of Po, at 3.6×10¹⁴ cations/cm²", "family": "thinner and thicker dipole layers between amorphous silica and largely crystalline hafnia", "design": {"dopant": "Po", "codopant": null, "share": 50, "cations": 4}, "added_cations_1e14_per_cm2": {"Po": 3.63}, "method": "Learned potentials made this structure. NEP89 quenched the two films, and PET-MAD relaxed them, and then, with every mass set to 25 u, melted the middle of the stack at 5000 K, held it at 3200 K for 4.5 ps, cooled it to 1400 K in 9 ps and then to 100 K, and relaxed it. r²SCAN at 500 eV (PAW, Γ point, dipole correction) then relaxed it for up to 12 steps, towards 0.12 eV/Å. Atoms tagged 0 stayed where the potentials put them, and those tagged 2 moved as one body. The undoped stacks' and crystalline oxides' values were calculated beforehand in the DFT code, with the same PAW files. A threshold shift is the vacuum step of a blank, which is the same stack with a layer of HfO₂, less this stack's. The blank's layer has as many cations as this one. What HSE06 adds to the blank is taken from a blank with eight. No cell was tested for whether bonds still join the silica to the hafnia.", "check_against_measurements": "At this dose the method failed its check. With La, Al and Y, mean shifts from the blank were 0.165 V off, where predicting no shift gives 0.166, though the three came out in the measured order. From the stack with no layer, which wasn't the check's zero, they were 0.05 V off. The measured values were interpolated or scaled from other doses, and the other elements and quantities are unchecked at this one. No measured shift was compared for Po.", "limits": "There is no silicon channel, gate metal or fixed charge, and the layer was put at the interface by hand. The potentials have no explicit long-range electrostatics. PET-MAD's energies favour large dipoles more than r²SCAN's do, so it probably exaggerates differences between layers. The slab's free faces can set its gap. The melt's height is fixed by an assumed volume for each oxide, which the added thickness mostly repeats.", "note": "This is one small glass. Its step scatters from glass to glass by 0.6 to 1.2 V, depending on the layer, so only the mean of many is a prediction. A state's shares are as the DFT code divides it among the atoms, and another division would give other shares.", "zero_of_the_shifts": "The blank only adds HfO₂ to HfO₂, which should shift nothing, yet its vacuum step lies 0.21 ± 0.05 V from that of the stack with no layer, for an unknown cause. So the zero of these shifts is unsure by about that much, and those from the blank were mostly more negative than the measured ones.", "threshold_shift_of_all_cells_V": {"mean": -0.795, "standard_error": 0.072, "cells": 125, "mean_from_the_stack_with_no_layer": -0.567}, "r2SCAN": {"vacuum_step_hafnia_less_silica_eV": -0.073, "slab_gap_eV": 2.464, "highest_filled_state_shares": {"O": 0.95, "Si": 0.0, "Hf": 0.05, "Po": 0.0}, "lowest_empty_state_shares": {"O": 0.48, "Si": 0.01, "Hf": 0.04, "Po": 0.47}, "threshold_shift_V": -1.198, "largest_force_left_eV_per_angstrom": 0.214, "dopants": {"Po": {"effective_coordination_number": 3.52, "oxygen_bond_angstrom": 2.073, "share_of_its_oxygens_on_Si": 0.53, "share_of_its_oxygens_on_Hf": 0.67}}, "Si_O_Si_bridges": 38, "oxygens_on_one_Si": 21, "O_O_bonds": 0}, "structure_from_the_learned_potentials": {"cell_angstrom": [10.5, 10.5, 28.0], "elements": "O O Si Si O O O O O Si O O O Si Si Si O O Si O Si O O Si O Si O Si O O O O O O O Si Si O Si O Si Si Si O O O Si Si O Si O O O O Si O O Si O O O O O O Si O O O O O Si O Hf O O O O Hf Hf Hf O O O O O Hf O Hf O Hf O O O O Hf Hf O O Hf O O O Hf Hf Hf O O O O Hf O O Hf O O Hf Hf O O O O O O O O Hf O Hf O O O O Hf O O O Hf Hf O Hf O O Hf O O O Po Po O Po O O O Po O O", "tags": "010111000101001111101011001110110110000000100001010000011011101101010011221212221111212121112222121211121222112221121122122111121112122122211212111111111111", "positions_angstrom": [[4.548, 9.423, 6.258], [9.85, 3.484, 9.308], [1.286, 8.733, 8.867], [0.246, 2.188, 9.842], [10.294, 9.061, 17.307], [3.706, 0.335, 10.327], [8.358, 1.677, 8.428], [8.595, 7.397, 7.722], [8.01, 4.345, 7.533], [4.74, 6.848, 10.187], [7.079, 8.586, 5.768], [9.765, 1.193, 10.684], [4.397, 6.359, 8.645], [4.321, 5.8, 7.148], [2.51, 9.015, 13.957], [0.533, 3.304, 12.453], [8.682, 8.642, 9.988], [3.816, 8.071, 14.192], [8.854, 9.831, 17.462], [0.946, 1.65, 8.41], [9.367, 7.38, 9.137], [2.76, 8.645, 8.18], [5.977, 1.346, 9.687], [4.603, 3.303, 14.591], [8.089, 6.135, 5.542], [7.242, 4.876, 6.189], [2.418, 10.17, 15.077], [4.347, 1.686, 9.731], [3.813, 8.11, 10.646], [6.336, 0.711, 5.286], [6.268, 7.362, 10.419], [4.497, 5.56, 11.148], [6.229, 2.314, 7.326], [1.175, 7.974, 13.82], [2.31, 7.742, 16.471], [0.662, 1.818, 6.799], [0.393, 9.435, 6.192], [3.767, 2.085, 8.26], [6.037, 2.273, 5.728], [2.039, 2.406, 6.224], [8.977, 3.139, 7.997], [6.831, 1.205, 8.326], [3.02, 9.503, 10.952], [0.237, 0.528, 5.893], [6.647, 10.227, 7.705], [4.456, 2.57, 5.587], [3.451, 2.866, 6.843], [7.814, 7.528, 10.874], [1.895, 8.942, 5.75], [4.871, 4.07, 11.682], [9.952, 2.892, 6.714], [6.951, 3.549, 5.216], [3.434, 4.455, 7.125], [9.718, 8.455, 5.599], [8.378, 7.651, 6.134], [0.653, 2.36, 13.741], [1.196, 2.805, 11.025], [3.227, 8.516, 6.606], [10.077, 10.151, 14.0], [9.077, 0.539, 18.529], [2.765, 9.714, 12.518], [3.613, 6.975, 6.278], [4.229, 2.961, 10.692], [6.481, 3.901, 11.865], [6.135, 9.835, 6.208], [8.699, 6.286, 10.178], [0.512, 7.299, 9.044], [3.637, 9.552, 17.944], [0.296, 9.447, 7.805], [5.799, 5.492, 6.582], [5.238, 5.536, 18.854], [1.527, 9.42, 10.287], [1.544, 0.135, 21.254], [5.378, 8.89, 20.775], [1.254, 7.06, 19.096], [0.175, 0.139, 22.727], [3.645, 2.011, 17.612], [9.381, 1.885, 22.354], [1.543, 7.136, 21.253], [9.381, 8.884, 22.357], [6.245, 6.43, 14.837], [5.981, 7.065, 19.178], [6.488, 2.425, 17.038], [8.278, 5.182, 15.824], [5.424, 7.138, 22.733], [7.459, 6.953, 16.761], [8.235, 0.135, 22.782], [0.174, 1.69, 18.614], [2.656, 1.885, 20.97], [0.11, 5.334, 18.585], [1.408, 0.121, 19.113], [7.73, 1.284, 13.448], [0.176, 7.138, 22.727], [8.235, 3.636, 22.781], [4.128, 8.884, 22.358], [6.792, 7.136, 21.259], [4.154, 3.865, 13.139], [0.128, 5.391, 20.77], [5.459, 2.128, 18.719], [7.904, 1.886, 20.971], [8.428, 0.111, 16.069], [6.259, 0.272, 19.16], [2.925, 4.026, 17.631], [1.543, 3.636, 21.253], [6.906, 1.364, 15.408], [8.235, 7.135, 22.784], [5.424, 0.137, 22.732], [7.904, 5.386, 20.97], [6.241, 3.555, 14.7], [10.119, 1.316, 15.098], [7.906, 8.885, 20.971], [5.424, 3.637, 22.733], [4.128, 5.385, 22.359], [6.287, 5.264, 17.555], [6.928, 3.457, 19.22], [4.128, 1.884, 22.36], [3.756, 0.451, 16.347], [8.859, 6.018, 18.025], [0.129, 8.89, 20.77], [5.378, 5.39, 20.776], [8.469, 7.987, 15.41], [0.175, 3.637, 22.725], [2.983, 3.636, 22.781], [3.818, 5.966, 18.024], [4.67, 1.691, 14.839], [7.909, 3.864, 17.384], [5.531, 7.901, 16.722], [6.793, 0.134, 21.259], [0.745, 1.506, 16.699], [5.659, 0.003, 16.487], [1.52, 3.605, 19.082], [2.983, 0.135, 22.782], [5.568, 9.04, 18.48], [0.128, 1.89, 20.768], [2.657, 8.886, 20.967], [9.825, 6.221, 13.931], [9.38, 5.385, 22.355], [6.792, 3.636, 21.259], [5.377, 1.891, 20.775], [9.449, 8.332, 13.823], [8.052, 7.788, 12.44], [2.982, 7.135, 22.78], [1.578, 8.759, 18.11], [2.656, 5.386, 20.969], [9.37, 3.549, 12.283], [9.596, 3.488, 18.378], [8.037, 2.121, 11.633], [7.47, 5.117, 13.956], [7.66, 8.778, 17.88], [1.175, 5.862, 14.496], [8.622, 2.592, 15.709], [4.486, 3.968, 18.979], [1.223, 5.03, 16.894], [4.082, 6.82, 15.841], [1.281, 4.721, 12.782], [3.654, 4.026, 15.688]]}, "structure_after_r2SCAN": {"cell_angstrom": [10.5, 10.5, 28.0], "elements": "O O Si Si O O O O O Si O O O Si Si Si O O Si O Si O O Si O Si O Si O O O O O O O Si Si O Si O Si Si Si O O O Si Si O Si O O O O Si O O Si O O O O O O Si O O O O O Si O Hf O O O O Hf Hf Hf O O O O O Hf O Hf O Hf O O O O Hf Hf O O Hf O O O Hf Hf Hf O O O O Hf O O Hf O O Hf Hf O O O O O O O O Hf O Hf O O O O Hf O O O Hf Hf O Hf O O Hf O O O Po Po O Po O O O Po O O", "tags": "010111000101001111101011001110110110000000100001010000011011101101010011221212221111212121112222121211121222112221121122122111121112122122211212111111111111", "positions_angstrom": [[4.548, 9.423, 6.258], [9.843, 3.47, 9.316], [1.286, 8.733, 8.867], [0.274, 2.182, 9.83], [10.554, 9.068, 17.15], [3.71, 0.361, 10.288], [8.358, 1.677, 8.428], [8.595, 7.397, 7.722], [8.01, 4.345, 7.533], [4.771, 6.865, 10.173], [7.079, 8.586, 5.768], [9.808, 1.175, 10.664], [4.397, 6.359, 8.645], [4.321, 5.8, 7.148], [2.679, 8.988, 13.916], [0.682, 3.264, 12.422], [8.717, 8.587, 10.022], [4.023, 8.083, 14.102], [9.114, 9.823, 17.341], [0.946, 1.65, 8.41], [9.376, 7.348, 9.129], [2.76, 8.645, 8.18], [5.992, 1.349, 9.688], [4.868, 3.284, 14.492], [8.089, 6.135, 5.542], [7.242, 4.876, 6.189], [2.583, 10.151, 15.034], [4.365, 1.71, 9.724], [3.861, 8.142, 10.601], [6.336, 0.711, 5.286], [6.308, 7.354, 10.417], [4.52, 5.592, 11.137], [6.229, 2.314, 7.326], [1.377, 7.944, 13.783], [2.563, 7.719, 16.365], [0.662, 1.818, 6.799], [0.393, 9.435, 6.192], [3.767, 2.085, 8.26], [6.037, 2.273, 5.728], [2.039, 2.406, 6.224], [8.977, 3.139, 7.997], [6.831, 1.205, 8.326], [3.055, 9.522, 10.924], [0.237, 0.528, 5.893], [6.647, 10.227, 7.705], [4.456, 2.57, 5.587], [3.451, 2.866, 6.843], [7.858, 7.444, 10.88], [1.895, 8.942, 5.75], [4.983, 4.111, 11.616], [9.952, 2.892, 6.714], [6.951, 3.549, 5.216], [3.434, 4.455, 7.125], [9.718, 8.455, 5.599], [8.378, 7.651, 6.134], [0.859, 2.235, 13.627], [1.273, 2.796, 10.953], [3.227, 8.516, 6.606], [10.246, 10.071, 13.877], [9.362, 0.563, 18.362], [2.87, 9.737, 12.488], [3.613, 6.975, 6.278], [4.29, 3.006, 10.65], [6.596, 3.976, 11.709], [6.135, 9.835, 6.208], [8.706, 6.218, 10.117], [0.512, 7.299, 9.044], [3.892, 9.537, 17.824], [0.296, 9.447, 7.805], [5.799, 5.492, 6.582], [5.528, 5.507, 18.732], [1.549, 9.418, 10.284], [1.852, 0.12, 21.096], [5.687, 8.874, 20.617], [1.543, 7.035, 18.934], [0.484, 0.124, 22.569], [3.916, 2.006, 17.502], [9.689, 1.87, 22.196], [1.851, 7.12, 21.095], [9.689, 8.868, 22.199], [6.399, 6.35, 14.692], [6.316, 7.036, 18.993], [6.744, 2.396, 16.862], [8.484, 5.15, 15.724], [5.732, 7.123, 22.575], [7.706, 6.924, 16.74], [8.544, 0.12, 22.624], [0.471, 1.694, 18.475], [2.964, 1.87, 20.812], [0.382, 5.335, 18.447], [1.693, 0.119, 18.955], [7.787, 1.186, 13.251], [0.485, 7.123, 22.569], [8.544, 3.621, 22.623], [4.436, 8.869, 22.2], [7.101, 7.12, 21.101], [4.332, 3.862, 13.084], [0.437, 5.376, 20.612], [5.751, 2.098, 18.571], [8.212, 1.87, 20.812], [8.655, 0.072, 15.945], [6.549, 0.259, 18.998], [3.228, 4.012, 17.52], [1.852, 3.62, 21.095], [7.134, 1.294, 15.255], [8.543, 7.119, 22.626], [5.732, 0.122, 22.573], [8.213, 5.371, 20.812], [6.511, 3.489, 14.512], [10.394, 1.213, 15.021], [8.215, 8.87, 20.813], [5.733, 3.622, 22.575], [4.436, 5.37, 22.201], [6.556, 5.212, 17.419], [7.232, 3.41, 19.054], [4.437, 1.869, 22.202], [3.972, 0.445, 16.246], [9.158, 6.056, 17.921], [0.437, 8.875, 20.612], [5.686, 5.375, 20.618], [8.648, 7.93, 15.312], [0.484, 3.622, 22.567], [3.291, 3.621, 22.623], [4.102, 5.944, 17.917], [4.867, 1.674, 14.73], [8.18, 3.787, 17.224], [5.795, 7.903, 16.601], [7.101, 0.119, 21.101], [1.075, 1.528, 16.572], [5.874, -0.019, 16.359], [1.801, 3.61, 18.918], [3.292, 0.12, 22.624], [5.828, 9.04, 18.351], [0.437, 1.875, 20.61], [2.965, 8.871, 20.809], [10.094, 6.151, 13.986], [9.688, 5.37, 22.197], [7.1, 3.621, 21.101], [5.685, 1.876, 20.617], [9.667, 8.239, 13.754], [8.19, 7.589, 12.441], [3.291, 7.12, 22.622], [1.832, 8.754, 17.985], [2.964, 5.371, 20.81], [9.511, 3.506, 12.297], [9.889, 3.492, 18.198], [8.148, 2.175, 11.566], [7.708, 5.127, 13.88], [7.934, 8.777, 17.785], [1.45, 5.815, 14.494], [8.891, 2.52, 15.509], [4.787, 3.935, 18.847], [1.481, 5.027, 16.679], [4.348, 6.825, 15.739], [1.443, 4.645, 12.794], [3.986, 4.05, 15.609]]}, "run_times": ["melt and quench of 2 cells with the learned potential PET-MAD, 64 runs (156 atoms): 1,996 to 5,693 s each on 4 vCPUs (AMD EPYC, Intel Xeon).", "r²SCAN relaxation, 128 runs (156 atoms): 351 to 2,498 s each on 16 vCPUs (AMD EPYC, Intel Xeon).", "HSE06 single point, 4 runs (156 atoms): 860 to 1,402 s each on 16 vCPUs (AMD EPYC, Intel Xeon)."]}